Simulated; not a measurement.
{"formula": "Fe(SO4)2", "space_group": "P1", "property": "magnetic ordering temperature, exchange couplings and magnons", "method": {"name": "r²SCAN+U (U = 2.5 eV on Fe) fit to collinear orders' energies, with a classical Monte Carlo", "program": "The DFT code and UppASD 6.0.2", "known_error": "On oxides and fluorides with a U it was mostly too low, and came within a quarter of the measured ordering temperature for 7 of 9 in our first test but only 1 of 11 in a second, where it gave 0.1 to 2 times the measured one, and it was far too high for a ferromagnetic iodide."}, "notes": ["The couplings are from the energies of collinear orders, with the relaxed crystal held. 61 runs were made, in cells of up to 66 atoms. The k-meshes have 24 to 48 points.", "The Curie–Weiss temperature is much rougher than an ordering temperature, and can have the wrong sign where couplings compete.", "With the same couplings, quantum spins S would have mean-field and Curie–Weiss temperatures (S + 1)/S times as large as these classical ones.", "With a U the couplings and magnons may still be too strong. Classical spins order too low, which can hide that in the temperature.", "An element's sites are numbered as they come in the structure.", "The remaining notes are on the crystal's structure and ground state.", "In our tests on oxides, the gap in r²SCAN with a U missed measured ones by 0.5 eV on average, and was about as often too wide as too narrow.", "r²SCAN+U can choose the wrong magnetic order, or give one to a crystal that really has none."], "caution": "Some of these results are doubtful; see the notes after them.", "values": {"curie_temperature_K": null}, "structure": {"cell": {"a": 8.152, "b": 8.182, "c": 8.839, "alpha": 90.31, "beta": 117, "gamma": 119.34}, "sites": [["Fe", "1a", 0, 0, 0], ["Fe", "1a", 0.0045, 0.4941, 0.5173], ["Fe", "1a", 0.4075, 0.1999, 0.611], ["S", "1a", 0.198, 0.8017, 0.312], ["S", "1a", 0.2196, 0.8918, 0.8165], ["S", "1a", 0.4971, 0.6071, 0.8064], ["S", "1a", 0.5027, 0.3881, 0.3182], ["S", "1a", 0.9208, 0.3131, 0.8201], ["S", "1a", 0.9243, 0.1046, 0.3252], ["O", "1a", 0.0115, 0.3167, 0.3678], ["O", "1a", 0.0346, 0.6736, 0.3575], ["O", "1a", 0.0439, 0.7043, 0.6721], ["O", "1a", 0.084, 0.8296, 0.1412], ["O", "1a", 0.0867, 0.0705, 0.4692], ["O", "1a", 0.0948, 0.463, 0.9859], ["O", "1a", 0.1092, 0.9785, 0.8422], ["O", "1a", 0.307, 0.2338, 0.1517], ["O", "1a", 0.3288, 0.7257, 0.3124], ["O", "1a", 0.3426, 0.6378, 0.6573], ["O", "1a", 0.3487, 0.8629, 0.9797], ["O", "1a", 0.3726, 0.028, 0.7619], ["O", "1a", 0.377, 0.9944, 0.4526], ["O", "1a", 0.4302, 0.4006, 0.7675], ["O", "1a", 0.443, 0.3707, 0.4589], ["O", "1a", 0.4843, 0.6465, 0.9626], ["O", "1a", 0.5745, 0.5829, 0.3034], ["O", "1a", 0.6776, 0.3479, 0.3726], ["O", "1a", 0.7192, 0.7362, 0.8361], ["O", "1a", 0.7209, 0.9858, 0.3212], ["O", "1a", 0.7239, 0.3262, 0.7523], ["O", "1a", 0.8531, 0.1119, 0.8348], ["O", "1a", 0.9065, 0.0501, 0.1564], ["O", "1a", 0.9816, 0.3335, 0.682]], "relaxed_in": "r²SCAN+U (U = 2.5 eV on Fe)", "starting_structure": "a calculated one from the Alexandria database"}, "ground_state": {"method": "r²SCAN+U", "program": "dft", "energy_above_hull_meV_per_atom": 102, "magnetic_order": "ferrimagnetic"}, "notes_on_the_results": {"notes": ["The fit is too poor for any of the figures below to be given as a value. Such a misfit comes from couplings of more than two spins, from orbitals that are filled differently in different orders, or from longer couplings than could be fitted.", "They are fitted to E = −Σ J e·e over pairs of unit vectors, so a positive J favours parallel spins. There are 7 couplings, out to 5.6 Å, which take in those of longer bonds. Of the couplings, 4 are too small to tell from none, and taken as none. The fit misses the energies by 4.8 meV per spin, where those energies span 22 meV per spin. The spins are Fe1 4.1, Fe3 3.9 and Fe2 4.1 μB, as their shares of the net moment when all are parallel.", "The chief couplings in meV, each with the first atom's number of such neighbours and how their spins lie: Fe3–Fe2 −4.92 (1 at 4.73 Å, opposed), −6.60 (1 at 4.87 Å, opposed); Fe1–Fe3 −5.86 (1 at 5.54 Å, parallel).", "All of one atom's couplings add up to: Fe1 −5.86, Fe3 +5.66, Fe2 +11.5 meV. In such a sum each counts as positive where it favours this order. In the model, parallel spins lie 7.7 meV per spin above this order, with the structure held.", "Cooled in UppASD, the model ends in a spiral or canted state, 3.9 meV per spin below this order. That gain is 67.4% of the cooled state's energy. In that state the Fe1–Fe3 pairs at 5.54 Å that are parallel in this order have a mean cosine of −1.00. The gain is under twice what the fit misses its own energies by, so it doesn't show which state is really lower.", "In a classical Monte Carlo (UppASD) it is disordered even at a twenty-fifth of the 50 K of mean field, so no ordering temperature or magnons are given. Its couplings of over a twentieth of the strongest join the spins only into chains. The Curie–Weiss temperature is −44 K for these classical spins. In a ferrimagnet the Curie–Weiss temperature describes only the susceptibility far above the transition, and says little about the transition itself.", "The remaining notes are on the crystal's structure and ground state.", "The crystal's relaxation began in space group R3 with 33 atoms in the primitive cell, and didn't keep that symmetry."]}, "run_times": {"this_property": ["r²SCAN+U single point, 61 runs (spin-polarised): from 26 s (33 atoms, 48 k-points) to 2.3 min (66 atoms, 24 k-points) on 16 vCPUs, summing to 53 min.", "UppASD, classical Heisenberg Monte Carlo temperature scan with the model's ground state (3 spins and 3 couplings per cell, supercells of some thousands of spins): 17 s on 16 vCPUs (Intel Xeon).", "Together these used 14 vCPU-hours."]}}